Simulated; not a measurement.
{"formula": "CaC", "space_group": "C2/m", "property": "Bader charges", "method": {"name": "r²SCAN+rVV10, with Bader's analysis of the density", "program": "our DFT code", "known_error": "In our tests on over 100 crystals, our DFT code's and VASP's mean charges of an element differed by 0.01 e in the median, and by about 0.3 e at most, in perchlorates, where our DFT code's match a calculation with all the electrons."}, "notes": ["A Bader charge is not an oxidation state: in a salt it's usually smaller, and in an alloy it also counts how the atoms share the space.", "Our own script averages the atoms' charges, and gives any maximum of the density on a bond between two like atoms of a non-metal or metalloid to those atoms.", "Electrons between the atoms, as in an electride, count as an atom's unless the density has a maximum there."], "caution": "Some of these results are doubtful; see the notes after them.", "values": {"mean_charges_e": {"Ca": null, "C": -1.01}, "mean_basin_volumes_Å3": {"Ca": 20.0, "C": 18.6}, "electrons_outside_the_atoms_per_formula_unit": null}, "structure": {"cell": {"a": 7.187, "b": 3.73, "c": 7.389, "beta": 116.11}, "sites": [["Ca", "4i", 0.2346, 0, 0.2341], ["C", "4i", 0.4534, 0, 0.0564]], "relaxed_in": "r²SCAN+rVV10", "starting_structure": "a calculated one from the Open Quantum Materials Database"}, "ground_state": {"method": "r²SCAN+rVV10", "program": "our DFT code", "energy_above_hull_meV_per_atom": 130, "magnetic_order": "none"}, "notes_on_the_results": {"notes": ["The density has maxima away from the nuclei, whose 0.24 electrons per formula unit belong to no atom.", "Some are so faint that a small change of the density could remove them. Ca has +1.25 e with them and about +1.01 without, so its charge is not settled.", "The basins leave out 13% of the cell, where the density is under 0.001 electrons per bohr³ or belongs to no atom."]}, "run_times": {"this_property": ["Our DFT code, r²SCAN+rVV10 single point with Bader charges (4 atoms, 2,700 k-points): 11 s on 16 vCPUs (AMD EPYC)."]}}